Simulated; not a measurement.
{"property": "formation energy and charge levels of a defect in a 2D semiconductor or insulator", "host": "monolayer antimonene (buckled honeycomb)", "formula": "Sb", "defect": "Br on a site of Sb", "symbol": "Br_Sb", "series": ["Atoms on a site of Sb, in monolayer antimonene, with what is put in changing", "Monolayers with Br on the site of an atom, with the host changing"], "method": "Plane-wave PAW DFT in our DFT code, on a free-standing monolayer that repeats only in its plane, with no symmetry and no vibrations. r²SCAN+rVV10 made 94 rough relaxations in a cell of 24 sites at one k-point, from different sites, remade bonds, random moves and net spins, and from the lowest neutral shapes among 120 relaxations in a learned potential. The search had no starts from the learned potential PET-MAD. In 3,051 other cases its starts gave a neutral form over 0.1 eV (4% of a typical gap) below the other first starts' in 1.0%, and such a form of another defect in 2.4%. That test covered only neutral states. r²SCAN+rVV10 relaxed the lowest few at each charge in the main cell of 72 sites at Γ, and HSE06, which has no dispersion here, relaxed the lowest few of those, and each charge's shape at the next. r²SCAN+rVV10 also tried HSE06's lowest. rev-vdW-DF2 relaxed only r²SCAN+rVV10's lowest, or failing that HSE06's. Each of these three functionals has its own lattice, which is held. Forces were brought under 0.025 eV/Å. The charges from −2 to +2 were tried. The screened hybrid is a single point on HSE06's structure. It is r²SCAN with a share of exact exchange that follows the sheet's calculated screening, from 7% at short range to 100% at long range. Spin–orbit coupling is only in the values that name it, which are single points with any moment along the normal. Each listed charge's lowest state in the main cell was tested by our DFT code's search for lower electronic states. A charged cell is corrected to a lone defect by our own form of the dielectric-slab correction (after Komsa and others, Phys. Rev. X 4, 031044), with r²SCAN+rVV10's static polarisabilities and the far atoms' potentials. The large cell has 162 sites.", "lab_check_and_known_error": "This kind missed its lab check for levels, sites and ionisation energies, and passed it for the type of doping. The levels were measured by tunnelling in Mo and W dichalcogenides on substrates, while these sheets are free, and are themselves uncertain by 0.1 to 0.35 eV. With spin–orbit shifts added, HSE06's one-electron levels missed 21 measured depths by 0.30 eV on average (14% of the gap, against a mark of 10%), mostly by being shallower, and ordered 87% of clearly different pairs rightly. Its charge transition levels missed 12 by 0.29 eV (15%), the screened hybrid's by 0.27 (14%), and both ordered only 55% rightly. HSE06 had the measured type of doping in 24 of 26 cases, and the site, shape or spin in 10 of 14, some of them measured on thicker crystals, and two hosts' ionisation energies missed by 3% on average. Before doubtful measurements were set aside those were 25 of 29, 10 of 15 and, for three hosts, 6%. No formation energy was checked against a measurement. In r²SCAN+rVV10, and mostly in Mo and W dichalcogenides, a cell about twice as large moved formation energies and levels by 0.02 eV on average (under 1% of the mean energy or gap), though a shallow carrier's can move by 0.2. In that functional VASP repeated 49 formation energies to 0.02 eV on average (0.7% of their mean size), and 99 levels to under 0.01 eV (0.3% of the gap). In 59 cases from across this kind, a search with three times the starts found an HSE06 state that was over 0.1 eV lower (4% of a typical gap) at 10 of 195 charges, by up to 0.85 eV, though at none in a Mo or W dichalcogenide.", "definitions": "A defect counts as named while its guests stay near their sites and no other atom leaves its own by most of a bond. Other defects of the same atoms, such as swaps, weren't searched in full. Charge transition levels are thermodynamic, between the lowest shapes and spins found at each charge, and include the weakly screened energy of charging a sheet in vacuum. Of the band gaps, only the screened hybrid's and G₀W₀'s have that energy too, so a level just beyond another method's edge (a negative depth) can be inside a free sheet's gap. The screened hybrid's depths can be a few tenths of an eV too large, as its gap is mostly wider than G₀W₀'s and lacks spin–orbit coupling. A substrate or a dielectric would narrow the gap, and make donors and acceptors shallower. A carrier spreads over the cell if its mean weight on the outer half of the atoms is over 60% of that on all. A charge that is only such a carrier isn't counted, and a method that doesn't hold a charge has no value for its levels. A defect that is positive at mid-gap acts as a donor, and one that is negative as an acceptor, while a neutral one may still be a deep trap. There two charges are given where a level lies within 0.1 eV, and a neutral defect's spread carrier counts as given up. The screening length is 2π times the in-plane polarisability. One-electron levels are Kohn–Sham eigenvalues above that method's valence band, aligned by the far atoms with no charge correction. They're among the ten bands on either side of the last filled one, less those that spread over the cell. Without spin or spin–orbit coupling each holds two electrons. HSE06's solid reservoirs have r²SCAN+rVV10's cells, which are scaled to its own minimum unless they hold layers, chains or molecules. In a limit that is rich in one of the host's elements, the monolayer sets the other's, and no further compound is considered. A method in which the monolayer is unstable against its elements has no such limits. Heights count from the bent sheet, and nearest atoms are in Å from the defect's middle, with z along the normal. Moments are Hirshfeld's. A small v is a vacancy.", "notes": ["Br_Sb(+1) ended with another shape in rev-vdW-DF2 than it started with.", "In HSE06 the level to the charge +2 lies well inside the valence band, and isn't listed.", "In HSE06 the level to the charge -2 lies well inside the conduction band, and isn't listed.", "In the screened hybrid the charge +1 is stable over less than 0.15 eV, which is within the method's error."], "host_values": {"lattice_constants_Å": {"HSE06": [4.08], "r²SCAN+rVV10": [4.071], "rev-vdW-DF2": [4.098]}, "bonds_in_HSE06_Å": {"Sb–Sb": [2.85]}, "band_gap_eV": {"HSE06": 1.8, "screened hybrid": 2.53, "r²SCAN+rVV10": 1.5, "rev-vdW-DF2": 1.22, "r²SCAN+rVV10 with spin–orbit coupling": 1.23, "G₀W₀ from r²SCAN, on HSE06's structure": 2.48}, "valence_band_from_the_vacuum_eV": {"HSE06": -5.24, "screened hybrid": -5.63, "r²SCAN+rVV10": -5.07, "rev-vdW-DF2": -4.96, "r²SCAN+rVV10 with spin–orbit coupling": -4.8}, "static_screening_length_in_r²SCAN+rVV10_Å": 31.1}, "formation_energy_when_neutral_eV": {"caution": "Some of these results are doubtful; see the notes after them.", "from solid Br (Cmce) and solid Sb (R-3m)": {"HSE06": 0.35, "r²SCAN+rVV10": 0.26, "rev-vdW-DF2": 0.15, "r²SCAN+rVV10 in the large cell": 0.33}, "with Sb from the monolayer itself": {"HSE06": 0.4, "r²SCAN+rVV10": 0.45, "rev-vdW-DF2": 0.35}, "notes_on_the_results": {"caution": ["The defect overlaps its images, so this value depends on the cell's size. In r²SCAN+rVV10 it moves by +0.12 eV from Γ to the zone's boundary."]}}, "charge_with_the_Fermi_level_at_mid_gap": {"HSE06": "0", "screened hybrid": "0", "r²SCAN+rVV10": "0", "rev-vdW-DF2": "0"}, "charges_stable_within_the_gap": {"HSE06": [0, -1], "screened hybrid": [1, 0, -1]}, "charge_transition_levels": [{"transition": "(+1/0)", "caution": "Some of these results are doubtful; see the notes after them.", "from_the_vacuum_eV": {"HSE06": -5.49, "screened hybrid": -5.52, "r²SCAN+rVV10": -5.52, "rev-vdW-DF2": -5.42, "r²SCAN+rVV10 with spin–orbit coupling": -5.51, "r²SCAN+rVV10 in the large cell": -5.52}, "above_the_valence_band_eV": {"HSE06": -0.25, "screened hybrid": 0.11, "r²SCAN+rVV10": -0.45, "rev-vdW-DF2": -0.46, "r²SCAN+rVV10 with spin–orbit coupling": -0.71, "r²SCAN+rVV10 in the large cell": -0.45}, "below_the_conduction_band_eV": {"HSE06": 2.05, "screened hybrid": 2.42, "r²SCAN+rVV10": 1.95, "rev-vdW-DF2": 1.68, "r²SCAN+rVV10 with spin–orbit coupling": 1.94, "r²SCAN+rVV10 in the large cell": 1.95}, "notes_on_the_results": {"caution": ["At the charge +1 the carrier is lower when spread over the cell in r²SCAN+rVV10, where a higher state that holds it is counted."]}}, {"transition": "(0/-1)", "from_the_vacuum_eV": {"HSE06": -3.69, "screened hybrid": -3.76, "r²SCAN+rVV10": -3.71, "rev-vdW-DF2": -3.7, "r²SCAN+rVV10 with spin–orbit coupling": -3.7, "r²SCAN+rVV10 in the large cell": -3.74}, "above_the_valence_band_eV": {"HSE06": 1.55, "screened hybrid": 1.87, "r²SCAN+rVV10": 1.36, "rev-vdW-DF2": 1.26, "r²SCAN+rVV10 with spin–orbit coupling": 1.1, "r²SCAN+rVV10 in the large cell": 1.33}, "below_the_conduction_band_eV": {"HSE06": 0.25, "screened hybrid": 0.65, "r²SCAN+rVV10": 0.14, "rev-vdW-DF2": -0.04, "r²SCAN+rVV10 with spin–orbit coupling": 0.13, "r²SCAN+rVV10 in the large cell": 0.17}}], "agreement_of_the_methods": "HSE06, r²SCAN+rVV10 and rev-vdW-DF2 agree on the sign of the formation energy from the elements, and span 0.20 eV, or 57% of the largest. HSE06, screened hybrid, r²SCAN+rVV10 and rev-vdW-DF2 agree on its charge at mid-gap. From the vacuum, the 4 functionals' (+1/0) levels span 0.10 eV, or 6% of HSE06's gap. From the vacuum, the 4 functionals' (0/-1) levels span 0.07 eV, or 4% of HSE06's gap.", "states": [{"charge": 1, "method": "HSE06", "net_spin_μB": 1, "structure": "One Br lies 0.21 Å outwards and 0.36 Å sideways from a site of Sb, with 2 Sb at 2.75 Å. From it, that site's other neighbours are 1 Sb at 3.86 Å. The sheet bends by 0.4 Å across the cell.", "largest_moments_μB": ["Sb 0.68"], "Bader_charges_e": ["Br -0.48"], "one_electron_levels_in_the_gap_eV": {"HSE06": ["1.01: up, empty, 86% on Sb, 14% on Br", "1.42: up, empty, 86% on Sb, 14% on Br", "0.89: down, empty, 88% on Sb, 12% on Br", "1.30: down, empty, 94% on Sb, 6% on Br", "1.43: down, empty, 86% on Sb, 14% on Br"], "r²SCAN+rVV10 with spin–orbit coupling": ["0.32: empty", "0.44: empty", "0.72: empty", "0.77: empty", "0.80: empty"]}, "charge_correction_eV": 0.6, "nearest_atoms": ["Br 0.00 0.00 1.28", "Sb 1.86 -1.33 -0.24", "Sb -0.22 2.27 -0.25", "Sb -2.65 -1.54 -1.06", "Sb 3.91 -0.18 1.32", "Sb 1.80 3.47 1.31", "Sb -2.41 -3.67 0.76", "Sb -4.39 -0.25 0.76", "Sb -2.45 3.34 1.15", "Sb 1.67 -3.79 1.17"], "next_states_found": [{"higher_by_eV": {"HSE06": 0.02}, "net_spin_μB": 1, "structure": "One Br lies 1.55 Å inwards from a site of Sb, with 3 Sb at 2.94 Å. The sheet bends by 0.2 Å across the cell."}]}, {"charge": 0, "method": "HSE06", "net_spin_μB": 0, "structure": "One Br lies 1.50 Å outwards and 0.89 Å sideways from a site of Sb, with 1 Sb at 2.56 Å. From it, that site's other neighbours are 2 Sb at 4.29 Å. Of the host's atoms, these have drawn together: Sb–Sb from 4.08 to 3.10 Å. The sheet bends by 0.5 Å across the cell.", "Bader_charges_e": ["Br -0.52"], "one_electron_levels_in_the_gap_eV": {"HSE06": ["1.52: empty, 99% on Sb"], "r²SCAN+rVV10 with spin–orbit coupling": ["0.94 (×2): empty"]}, "nearest_atoms": ["Br 0.39 -0.23 2.66", "Sb 1.57 -0.90 0.50", "Sb -2.21 -0.50 -0.74", "Sb -0.67 2.18 -0.73", "Sb 1.35 3.41 1.03", "Sb -2.27 -2.87 1.01", "Sb 4.00 0.21 1.45", "Sb 1.82 -3.57 1.43", "Sb -4.48 0.36 0.75", "Sb -2.55 3.70 0.75"], "next_states_found": [{"higher_by_eV": {"HSE06": 0.28}, "net_spin_μB": 2, "structure": "One Br lies 1.17 Å outwards and 0.52 Å sideways from a site of Sb, with 1 Sb at 2.56 Å. From it, that site's other neighbours are 2 Sb at 4.13 Å. The sheet bends by 0.3 Å across the cell."}]}, {"charge": -1, "method": "HSE06", "net_spin_μB": 1, "structure": "One Br lies 1.48 Å outwards and 0.81 Å sideways from a site of Sb, with 1 Sb at 2.56 Å. From it, that site's other neighbours are 2 Sb at 4.29 Å. The sheet bends by 0.5 Å across the cell.", "largest_moments_μB": ["Sb 0.36", "Sb 0.36"], "Bader_charges_e": ["Br -0.53"], "one_electron_levels_in_the_gap_eV": {"HSE06": ["0.29: up, filled, 99% on Sb", "0.84: up, filled, 99% on Sb", "0.74: down, filled, 98% on Sb", "1.63: down, empty, 99% on Sb"], "r²SCAN+rVV10 with spin–orbit coupling": ["0.08: filled", "0.37: filled", "0.56: filled", "1.06: empty"]}, "charge_correction_eV": 0.63, "nearest_atoms": ["Br 0.35 -0.20 2.64", "Sb 1.37 -0.79 0.37", "Sb -0.37 2.42 -0.67", "Sb -2.29 -0.89 -0.67", "Sb 1.74 -3.48 1.35", "Sb 3.89 0.23 1.34", "Sb 1.55 3.63 1.04", "Sb -2.37 -3.16 1.05", "Sb -2.37 3.67 0.88", "Sb -4.36 0.21 0.89"]}], "lowest_neutral_shapes_of_the_search": [{"method": "r²SCAN+rVV10, roughly, in the small cell", "above_the_lowest_eV": 0.0, "net_spin_μB": 0, "structure": "One Br lies 1.37 Å outwards and 0.78 Å sideways from a site of Sb, with 1 Sb at 2.57 Å. From it, that site's other neighbours are 2 Sb at 4.10 and 4.18 Å. Of the host's atoms, these have drawn together: Sb–Sb from 4.07 to 3.18 Å. The sheet bends by 0.3 Å across the cell."}, {"method": "r²SCAN+rVV10, roughly, in the small cell", "above_the_lowest_eV": 0.19, "net_spin_μB": 2, "structure": "One Br lies 0.76 Å outwards and 0.37 Å sideways from a site of Sb, with 1 Sb at 2.58 Å. From it, that site's other neighbours are 2 Sb at 3.77 and 3.79 Å. The sheet bends by 0.1 Å across the cell."}, {"method": "r²SCAN+rVV10, roughly, in the small cell", "above_the_lowest_eV": 0.38, "net_spin_μB": 0, "structure": "One Br lies 1.66 Å inwards and 0.15 Å sideways from a site of Sb, with 3 Sb at 2.71 and 3.11 (×2) Å."}], "run_times": ["r²SCAN+rVV10 single point in our DFT code (24 atoms): 11 s on 4 vCPUs (AMD EPYC).", "r²SCAN+rVV10 rough relaxations of the search, up to eight in turn, in our DFT code, 19 runs (24 atoms): 27 to 841 s each on 4 vCPUs (AMD EPYC 9755).", "relaxations with a learned potential, and not DFT (24 atoms): 7 s on one shared H100.", "r²SCAN+rVV10 single point in our DFT code, 7 runs (72 atoms): 31 to 158 s each on 16 vCPUs (AMD EPYC, AMD EPYC 9755, Intel Xeon 6975P-C).", "r²SCAN+rVV10 relaxation in our DFT code, 16 runs (72 atoms): 149 to 1,252 s each on 16 vCPUs (AMD EPYC 9755, Intel Xeon 6975P-C).", "HSE06 single point in our DFT code (72 atoms): 15 s on one H200.", "HSE06 relaxation in our DFT code, 17 runs (72 atoms): 17 to 47 s each on one H100.", "HSE06 search for a lower electronic state in our DFT code, 7 runs (72 atoms): 28 to 42 s each on one H100.", "r²SCAN+rVV10 search for a lower electronic state in our DFT code, 7 runs (72 atoms): 153 to 370 s each on 16 vCPUs (AMD EPYC 9755, Intel Xeon 6975P-C).", "screened hybrid single point in our DFT code (72 atoms): 30 s on one H200.", "screened hybrid single point with a search for a lower electronic state in our DFT code, 5 runs (72 atoms): 44 to 97 s each on one H100.", "rev-vdW-DF2 single point in our DFT code (72 atoms): 29 s on 16 vCPUs (AMD EPYC).", "rev-vdW-DF2 relaxation with a search for a lower electronic state in our DFT code, 5 runs (72 atoms): 114 to 676 s each on 16 vCPUs (AMD EPYC 9755).", "r²SCAN+rVV10 spin–orbit single point in our DFT code (72 atoms): 15 s on one H200.", "r²SCAN+rVV10 spin–orbit single point with a search for a lower electronic state in our DFT code, 5 runs (72 atoms): 10 to 28 s each on one H100.", "r²SCAN+rVV10 single point in our DFT code (162 atoms): 12 s on one H200.", "r²SCAN+rVV10 relaxation in our DFT code, 5 runs (162 atoms): 23 to 50 s each on one H100."]}